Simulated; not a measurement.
{"formula": "Sc2MnGa8", "space_group": "P4/mmm", "property": "Bader charges", "method": {"name": "r²SCAN, with Bader's analysis of the density", "program": "our DFT code", "known_error": "In our tests on over 100 crystals, our DFT code's and VASP's mean charges of an element differed by 0.01 e in the median, and by about 0.3 e at most, in perchlorates, where our DFT code's match a calculation with all the electrons."}, "notes": ["Sites are numbered by element in the order of the structure's list, and are given only where an element's atoms differ by 0.05 e or more.", "A Bader charge is not an oxidation state: in a salt it's usually smaller, and in an alloy it also counts how the atoms share the space.", "Our own script averages the atoms' charges, and gives any maximum of the density on a bond between two like atoms of a non-metal or metalloid to those atoms.", "Electrons between the atoms, as in an electride, count as an atom's unless the density has a maximum there.", "The remaining notes are on the crystal's structure and ground state.", "r²SCAN can give a metal moments that are too large, or that the real one lacks, and can choose the wrong order."], "structure": {"cell": {"a": 4.085, "c": 11.018}, "sites": [["Sc", "2g", 0, 0, 0.3165], ["Mn", "1a", 0, 0, 0], ["Ga", "2e", 0, 0.5, 0.5], ["Ga", "2h", 0.5, 0.5, 0.3113], ["Ga", "4i", 0, 0.5, 0.1322]], "relaxed_in": "r²SCAN", "starting_structure": "a calculated one, made by putting other elements into a structure from the Materials Project or the Crystallography Open Database and relaxing it with the learned potential PET-OMat"}, "values": {"mean_charges_e": {"Sc": 1.41, "Mn": 0.18, "Ga": -0.38}, "charges_of_unlike_sites_e": {"Ga1": -0.48, "Ga2": -0.5, "Ga3": -0.26}, "mean_basin_volumes_Å3": {"Sc": 11.2, "Mn": 13.0, "Ga": 18.6}}, "ground_state": {"method": "r²SCAN", "program": "our DFT code", "energy_above_hull_meV_per_atom": 8, "magnetic_order": "antiferromagnetic"}, "run_times": {"this_property": ["Our DFT code, r²SCAN single point with Bader charges (22 atoms, 288 k-points, spin-polarised): 52 s on 16 vCPUs (AMD EPYC)."]}}